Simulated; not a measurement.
{"formula": "Eu2SnO4", "space_group": "Pbam", "property": "band gap", "method": {"name": "HSE06, without phonons or spin–orbit coupling", "program": "our DFT code", "known_error": "In our tests on three rock-salt chalcogenides of divalent europium, HSE06's gap was 1 to 1.5 eV narrower than the measured one, and we have no test on its other compounds."}, "notes": ["With divalent europium this gap depends on the code: VASP's is usually about 0.3 eV narrower than our DFT code's.", "HSE06 with spin–orbit coupling isn't set up here for magnets.", "Spin–orbit coupling, which is left out, may change this gap.", "Coordinates of k are in the reciprocal axes of the conventional cell.", "The remaining notes are on the crystal's structure and ground state.", "r²SCAN puts Eu's filled 4f levels too high, which narrows the gap of a compound of divalent Eu or closes it, and its volume can be 5% too small.", "Without a U, r²SCAN can turn an insulating oxide or halide with moments into a metal.", "r²SCAN can choose the wrong magnetic order in a metal."], "caution": "The crystal's structure or ground state is in some doubt; see the notes after the results.", "structure": {"cell": {"a": 6.042, "b": 9.982, "c": 3.375}, "sites": [["Eu", "4g", 0.0671, 0.3232, 0], ["Sn", "2b", 0, 0, 0.5], ["O", "4g", 0.2132, 0.05, 0], ["O", "4h", 0.1314, 0.8106, 0.5]], "relaxed_in": "r²SCAN", "starting_structure": "a calculated one from the Open Quantum Materials Database"}, "values": {"band_gap_eV": 0.26, "gap_type": "direct", "valence_top_at": "Γ", "conduction_bottom_at": "Γ", "least_direct_gap_eV": 0.26, "band_gap_with_spin_orbit_eV": null}, "ground_state": {"method": "r²SCAN", "program": "our DFT code", "energy_above_hull_meV_per_atom": 122, "band_gap_eV": 0.0, "band_gap_with_spin_orbit_eV": 0.0, "magnetic_order": "ferromagnetic"}, "notes_on_the_results": {"notes": ["Both edges belong to the majority spin.", "The valence bands are as high at a point near k = (0, 0, 0.06), to within 0.01 eV.", "The remaining notes are on the crystal's structure and ground state.", "Learned potentials relaxed some other structures of this formula and put them higher, and DFT didn't calculate them, so one may still be lower.", "Going by its formulas, the lowest mixture of competing phases holds more trivalent Eu than the crystal does. r²SCAN binds that ion too weakly, and so puts the crystal too low against that mixture.", "Spin–orbit coupling takes the ground state's density of states at the Fermi level from 0.53 to 0.01 per eV per atom. So large a change may come from a sharp peak, and is then unreliable."]}, "run_times": {"this_property": ["Our DFT code, HSE06 single point with band energies, 3 runs (14 atoms, 72 k-points, spin-polarised): from 63 s (bands at 4 k-points) to 72 s (bands at 7 k-points) on 16 vCPUs (AMD EPYC), summing to 3.4 min.", "Our DFT code, PBEsol+U single point, 2 runs (14 atoms, 18 k-points, spin-polarised): 7 s each on 4 vCPUs (AMD EPYC).", "Our DFT code, PBEsol+U search for the lowest filling of the orbitals (14 atoms, 18 k-points, spin-polarised, light settings): 49 s on 4 vCPUs (Intel Xeon).", "Together these used 59 vCPU-minutes."]}}